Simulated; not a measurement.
{"material": "amorphous SiO₂/largely crystalline HfO₂ with an oxide layer of 75% Zr and 25% Ge", "family": "dipole layers between amorphous silica and largely crystalline hafnia", "design": {"dopant": "Zr", "codopant": "Ge", "share": 25}, "added_cations_1e14_per_cm2": {"Ge": 1.81, "Zr": 5.44}, "method": "Learned potentials made this structure. NEP89 quenched the two films, and PET-MAD relaxed them, and then, with every mass set to 25 u, melted the middle of the stack at 5000 K, held it at 3200 K for 4.5 ps, cooled it to 1400 K in 9 ps and then to 100 K, and relaxed it. r²SCAN at 500 eV (PAW, Γ point, dipole correction) then relaxed it for up to 12 steps, towards 0.12 eV/Å. Atoms tagged 0 stayed where the potentials put them, and those tagged 2 moved as one body. The undoped stacks' and crystalline oxides' values were calculated beforehand in the DFT code, with the same PAW files. A threshold shift is the vacuum step of a blank, which is the same stack with a layer of HfO₂, less this stack's.", "check_against_measurements": "This method missed its check: for six elements, differences between mean shifts were 0.32 V off, where 0.25 was allowed and predicting no change gives 0.44. That supports a large change's direction, and not its size. The other quantities are unchecked. No measured shift was compared for Ge. No measured shift was compared for Zr.", "limits": "There is no silicon channel, gate metal or fixed charge, and the layer was put at the interface by hand. The potentials have no explicit long-range electrostatics. PET-MAD's energies favour large dipoles more than r²SCAN's do, so it probably exaggerates differences between layers. The slab's free faces can set its gap. The melt's height is fixed by an assumed volume for each oxide, which the added thickness mostly repeats.", "note": "This is one small glass. Its step scatters from glass to glass by 0.6 to 1.2 V, depending on the layer, so only the mean of many is a prediction. A state's shares are as the DFT code divides it among the atoms, and another division would give other shares.", "zero_of_the_shifts": "The blank only adds HfO₂ to HfO₂, which should shift nothing, yet its vacuum step lies 0.26 ± 0.05 V from that of the stack with no layer, for an unknown cause. So the zero of these shifts is unsure by about that much, and those from the blank were mostly more negative than the measured ones. This layer's mean shift is negative from the blank and positive from the stack with no layer, so the calculation doesn't show which way it moves a threshold.", "threshold_shift_of_all_cells_V": {"mean": -0.097, "standard_error": 0.07, "cells": 127, "mean_from_the_stack_with_no_layer": 0.168}, "r2SCAN": {"vacuum_step_hafnia_less_silica_eV": -1.907, "slab_gap_eV": 4.101, "highest_filled_state_shares": {"O": 0.95, "Si": 0.02, "Hf": 0.01, "Zr": 0.03, "Ge": 0.0}, "lowest_empty_state_shares": {"O": 0.44, "Si": 0.0, "Hf": 0.28, "Zr": 0.08, "Ge": 0.19}, "threshold_shift_V": 0.991, "largest_force_left_eV_per_angstrom": 0.176, "dopants": {"Ge": {"effective_coordination_number": 4.36, "oxygen_bond_angstrom": 1.778, "share_of_its_oxygens_on_Si": 0.11, "share_of_its_oxygens_on_Hf": 0.78}, "Zr": {"effective_coordination_number": 4.43, "oxygen_bond_angstrom": 2.016, "share_of_its_oxygens_on_Si": 0.58, "share_of_its_oxygens_on_Hf": 0.46}}, "Si_O_Si_bridges": 40, "oxygens_on_one_Si": 16, "O_O_bonds": 0}, "structure_from_the_learned_potentials": {"cell_angstrom": [10.5, 10.5, 30.0], "elements": "O O O O O O O O O O Si O O Si O Si O Si Si Si O O Si O Si Si O O O O O O O O O Si Si Si Si O O O O Si Si Si Si O O O O O O Si O Si Si Si O Si Si O O O Si O O O O O O O O O Hf O O Hf O O O O Hf Hf O Hf Hf O O O O O O O Hf Hf Hf O O O Hf O O O O Hf O O O O O Hf Hf O O O O Hf O O O Hf Hf O O Hf Hf O O O Hf O Hf O O Hf Hf O Hf O Hf O O O O O Zr O Zr Zr O Zr O O O O Ge O O Zr O O Zr O O O O Ge", "tags": "111111010110011001101100110001111110100000001100101011010100010101000000212212122222111121121111122112211112221212222211212122112222211111212211111111111111111111111111", "positions_angstrom": [[4.018, 6.925, 13.204], [7.43, 2.714, 15.353], [9.813, 9.975, 11.343], [1.533, 0.422, 10.086], [9.533, 6.148, 11.619], [1.991, 0.394, 16.302], [4.453, 9.65, 7.149], [3.227, 9.22, 12.459], [8.537, 1.467, 6.701], [7.483, 4.777, 10.351], [4.562, 5.584, 12.451], [7.376, 3.233, 5.388], [0.946, 4.693, 7.39], [4.052, 2.717, 12.679], [5.744, 0.188, 10.996], [6.876, 3.673, 9.311], [5.668, 2.308, 6.913], [6.217, 8.908, 15.59], [1.863, 1.949, 10.571], [7.638, 4.477, 6.429], [0.854, 4.55, 12.396], [6.983, 2.123, 9.777], [7.037, 1.801, 6.173], [3.736, 7.984, 9.208], [10.301, 3.378, 11.973], [0.015, 10.297, 9.913], [4.227, 7.091, 6.802], [0.634, 2.072, 6.981], [2.06, 8.692, 7.283], [1.442, 7.188, 12.463], [6.096, 5.387, 12.904], [4.262, 5.828, 10.857], [8.904, 3.332, 12.799], [9.814, 3.763, 10.477], [0.734, 10.301, 13.578], [10.15, 5.696, 7.413], [2.697, 7.894, 13.208], [1.544, 3.213, 7.719], [5.978, 0.838, 9.56], [6.539, 0.26, 5.796], [0.088, 8.867, 9.115], [5.784, 6.479, 8.778], [7.687, 3.846, 7.927], [4.573, 2.698, 8.039], [3.356, 7.678, 16.104], [4.858, 7.04, 9.963], [0.469, 8.68, 7.533], [9.09, 5.178, 6.288], [5.735, 7.901, 10.999], [5.279, 3.87, 8.953], [7.493, 7.942, 15.813], [10.352, 9.984, 6.757], [0.764, 2.09, 11.814], [9.815, 9.775, 12.979], [9.738, 0.863, 8.888], [0.308, 6.048, 12.699], [5.798, 6.813, 7.171], [9.081, 5.191, 10.344], [4.536, 1.378, 8.995], [9.944, 0.983, 7.287], [3.575, 8.362, 7.619], [5.761, 4.383, 16.671], [6.461, 5.6, 6.342], [8.037, 0.325, 19.06], [6.073, 9.755, 7.012], [3.312, 2.248, 11.259], [9.519, 5.755, 8.907], [6.605, 8.215, 6.86], [3.15, 3.108, 7.378], [6.627, 10.364, 8.428], [1.504, 2.949, 9.307], [10.481, 7.232, 7.016], [4.565, 1.339, 22.795], [9.527, 0.777, 16.681], [1.063, 8.06, 24.184], [1.06, 9.314, 22.601], [6.293, 0.136, 20.956], [6.312, 5.476, 23.084], [3.687, 4.298, 12.898], [1.065, 6.588, 22.797], [6.311, 4.101, 24.554], [8.059, 9.316, 22.602], [9.812, 5.477, 23.084], [4.564, 2.808, 24.186], [6.37, 8.207, 20.109], [0.901, 3.683, 20.467], [9.532, 1.777, 18.387], [8.649, 0.215, 13.637], [8.062, 6.591, 22.794], [6.225, 2.756, 20.552], [1.002, 7.328, 19.756], [1.066, 4.063, 22.605], [9.153, 8.027, 19.433], [3.339, 6.087, 16.23], [0.475, 4.317, 15.843], [1.065, 9.206, 20.479], [2.802, 1.315, 19.254], [2.814, 1.661, 24.612], [2.812, 4.102, 24.563], [1.2, 10.172, 18.707], [7.89, 4.076, 20.417], [9.808, 1.662, 24.612], [2.814, 6.912, 24.612], [6.209, 5.198, 20.968], [1.027, 2.234, 18.936], [7.728, 4.273, 16.842], [2.689, 10.486, 20.882], [6.312, 9.352, 24.56], [8.063, 1.344, 22.786], [4.563, 6.591, 22.793], [3.272, 7.877, 20.222], [9.81, 0.226, 23.085], [4.539, 4.026, 20.474], [6.311, 6.91, 24.611], [9.812, 6.912, 24.61], [4.569, 9.315, 22.599], [4.56, 4.064, 22.603], [2.812, 0.226, 23.084], [8.096, 5.218, 18.738], [9.772, 5.242, 20.857], [1.062, 1.339, 22.801], [4.752, 9.163, 20.468], [4.564, 8.06, 24.184], [9.91, 10.219, 20.976], [2.813, 9.353, 24.553], [8.062, 2.81, 24.181], [6.236, 1.317, 19.192], [4.552, 0.1, 18.995], [8.063, 4.068, 22.599], [6.317, 1.659, 24.609], [8.062, 8.061, 24.185], [9.811, 4.104, 24.556], [6.315, 0.224, 23.084], [10.393, 8.691, 16.361], [8.13, 5.209, 15.121], [9.874, 6.27, 18.931], [8.037, 9.313, 20.401], [9.71, 3.444, 17.156], [1.062, 2.812, 24.189], [4.855, 8.267, 16.183], [2.813, 5.474, 23.089], [9.808, 9.353, 24.557], [1.249, 5.052, 18.997], [2.755, 5.243, 21.056], [7.568, 2.662, 18.308], [4.351, 2.708, 18.669], [7.194, 3.879, 13.604], [9.549, 8.267, 13.548], [8.073, 0.84, 15.397], [9.31, 7.306, 15.341], [3.332, 1.812, 13.813], [1.583, 1.283, 14.534], [2.231, 3.601, 16.366], [2.512, 8.274, 17.367], [3.953, 5.433, 18.941], [2.496, 8.172, 14.801], [1.262, 9.488, 17.029], [2.803, 2.722, 20.699], [6.026, 9.238, 14.013], [5.199, 9.296, 12.238], [5.674, 2.651, 12.865], [0.299, 2.773, 14.65], [3.894, 4.419, 17.138], [10.061, 6.045, 16.927], [6.58, 10.345, 16.295], [0.107, 5.902, 14.339], [9.516, 2.779, 20.301], [2.527, 6.346, 19.671]]}, "structure_after_r2SCAN": {"cell_angstrom": [10.5, 10.5, 30.0], "elements": "O O O O O O O O O O Si O O Si O Si O Si Si Si O O Si O Si Si O O O O O O O O O Si Si Si Si O O O O Si Si Si Si O O O O O O Si O Si Si Si O Si Si O O O Si O O O O O O O O O Hf O O Hf O O O O Hf Hf O Hf Hf O O O O O O O Hf Hf Hf O O O Hf O O O O Hf O O O O O Hf Hf O O O O Hf O O O Hf Hf O O Hf Hf O O O Hf O Hf O O Hf Hf O Hf O Hf O O O O O Zr O Zr Zr O Zr O O O O Ge O O Zr O O Zr O O O O Ge", "tags": "111111010110011001101100110001111110100000001100101011010100010101000000212212122222111121121111122112211112221212222211212122112222211111212211111111111111111111111111", "positions_angstrom": [[3.755, 6.927, 13.137], [6.914, 2.632, 15.049], [9.653, 10.012, 11.288], [1.454, 0.396, 10.137], [9.345, 6.172, 11.56], [1.44, 0.485, 16.323], [4.453, 9.65, 7.149], [3.046, 9.207, 12.274], [8.537, 1.467, 6.701], [7.421, 4.793, 10.341], [4.292, 5.591, 12.358], [7.376, 3.233, 5.388], [0.946, 4.693, 7.39], [3.742, 2.725, 12.696], [5.707, 0.146, 10.979], [6.876, 3.673, 9.311], [5.668, 2.308, 6.913], [5.572, 8.982, 15.698], [1.719, 1.936, 10.572], [7.638, 4.477, 6.429], [0.618, 4.552, 12.445], [6.976, 2.124, 9.806], [7.037, 1.801, 6.173], [3.736, 7.984, 9.208], [10.103, 3.364, 11.948], [-0.052, 10.281, 9.91], [4.227, 7.091, 6.802], [0.634, 2.072, 6.981], [2.06, 8.692, 7.283], [1.19, 7.189, 12.344], [5.83, 5.391, 12.744], [4.063, 5.829, 10.761], [8.591, 3.301, 12.519], [9.788, 3.786, 10.408], [0.206, 10.458, 13.697], [10.15, 5.696, 7.413], [2.452, 7.915, 13.037], [1.544, 3.213, 7.719], [5.978, 0.838, 9.56], [6.539, 0.26, 5.796], [0.088, 8.867, 9.115], [5.784, 6.479, 8.778], [7.687, 3.846, 7.927], [4.573, 2.698, 8.039], [2.765, 7.587, 15.936], [4.816, 7.012, 9.947], [0.469, 8.68, 7.533], [9.09, 5.178, 6.288], [5.623, 7.846, 11.076], [5.279, 3.87, 8.953], [6.936, 8.117, 15.778], [10.352, 9.984, 6.757], [0.612, 2.102, 11.815], [9.399, 9.881, 12.904], [9.738, 0.863, 8.888], [0.068, 6.058, 12.649], [5.798, 6.813, 7.171], [9.012, 5.19, 10.298], [4.536, 1.378, 8.995], [9.944, 0.983, 7.287], [3.575, 8.362, 7.619], [5.094, 4.277, 16.151], [6.461, 5.6, 6.342], [7.243, 0.177, 18.668], [6.073, 9.755, 7.012], [3.154, 2.189, 11.27], [9.519, 5.755, 8.907], [6.605, 8.215, 6.86], [3.15, 3.108, 7.378], [6.627, 10.364, 8.428], [1.504, 2.949, 9.307], [10.481, 7.232, 7.016], [3.638, 1.083, 22.34], [8.666, 0.656, 16.258], [0.136, 7.804, 23.73], [0.133, 9.058, 22.147], [5.396, -0.086, 20.485], [5.385, 5.219, 22.63], [3.417, 4.323, 12.844], [0.138, 6.332, 22.342], [5.384, 3.844, 24.1], [7.132, 9.06, 22.147], [8.885, 5.221, 22.63], [3.638, 2.552, 23.732], [5.583, 8.052, 19.551], [0.091, 3.458, 20.02], [8.717, 1.597, 18.009], [8.095, 0.279, 13.314], [7.135, 6.335, 22.34], [5.357, 2.463, 20.01], [0.329, 7.121, 19.405], [0.139, 3.806, 22.15], [8.577, 7.961, 19.322], [2.607, 5.994, 16.016], [-0.22, 4.344, 15.706], [-0.012, 9.015, 20.045], [1.93, 1.029, 18.706], [1.887, 1.405, 24.157], [1.885, 3.846, 24.108], [0.206, 10.021, 18.317], [6.991, 3.807, 19.949], [8.881, 1.406, 24.157], [1.887, 6.656, 24.158], [5.315, 4.914, 20.525], [0.178, 2.05, 18.507], [7.035, 4.178, 16.537], [1.774, 10.156, 20.383], [5.385, 9.096, 24.105], [7.136, 1.088, 22.331], [3.636, 6.334, 22.338], [2.789, 7.384, 19.639], [8.883, -0.03, 22.631], [3.693, 3.662, 20.03], [5.384, 6.653, 24.157], [8.885, 6.656, 24.156], [3.642, 9.059, 22.145], [3.633, 3.807, 22.149], [1.885, -0.03, 22.63], [7.284, 5.12, 18.388], [8.938, 5.032, 20.452], [0.135, 1.082, 22.347], [3.884, 8.917, 19.99], [3.637, 7.804, 23.73], [8.97, 10.185, 20.581], [1.886, 9.097, 24.099], [7.136, 2.554, 23.726], [5.38, 1.022, 18.554], [3.668, -0.169, 18.53], [7.136, 3.812, 22.144], [5.39, 1.403, 24.154], [7.135, 7.804, 23.731], [8.884, 3.847, 24.101], [5.388, -0.033, 22.629], [9.832, 8.644, 15.966], [7.678, 5.133, 14.866], [9.093, 6.137, 18.686], [7.133, 9.187, 20.006], [8.986, 3.365, 16.88], [0.136, 2.556, 23.734], [4.297, 8.096, 16.088], [1.886, 5.218, 22.634], [8.88, 9.097, 24.102], [0.399, 4.855, 18.5], [1.821, 4.935, 20.596], [6.776, 2.558, 17.934], [3.555, 2.413, 18.1], [6.895, 3.827, 13.332], [9.017, 8.359, 13.369], [7.205, 0.694, 15.006], [8.667, 7.313, 15.073], [2.936, 1.948, 13.874], [1.1, 1.536, 14.529], [1.521, 3.372, 16.02], [1.872, 8.269, 17.11], [3.139, 5.011, 18.517], [2.12, 8.239, 14.589], [0.634, 9.453, 16.681], [1.978, 2.426, 20.191], [5.599, 9.583, 14.141], [5.028, 9.318, 12.194], [5.348, 2.565, 12.799], [-0.319, 2.885, 14.384], [3.246, 4.176, 16.681], [9.312, 6.066, 16.695], [5.727, 10.431, 16.48], [-0.323, 5.992, 14.24], [8.679, 2.6, 19.898], [1.764, 6.046, 19.204]]}, "run_times": ["melt and quench of 2 cells with the learned potential PET-MAD, 64 runs (168 atoms): 2,061 to 4,903 s each on 4 vCPUs (AMD EPYC, Intel Xeon).", "r²SCAN relaxation, 128 runs (168 atoms): 101 to 600 s each on 16 vCPUs (AMD EPYC, Intel Xeon).", "HSE06 single point, 4 runs (168 atoms): 434 to 776 s each on 16 vCPUs (AMD EPYC, Intel Xeon)."]}